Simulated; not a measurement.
{"material": "amorphous SiO₂/largely crystalline HfO₂ with an oxide layer of 75% Y and 25% Rb", "family": "dipole layers between amorphous silica and largely crystalline hafnia", "design": {"dopant": "Y", "codopant": "Rb", "share": 25}, "added_cations_1e14_per_cm2": {"Rb": 1.81, "Y": 5.44}, "method": "Learned potentials made this structure. NEP89 quenched the two films, and PET-MAD relaxed them, and then, with every mass set to 25 u, melted the middle of the stack at 5000 K, held it at 3200 K for 4.5 ps, cooled it to 1400 K in 9 ps and then to 100 K, and relaxed it. r²SCAN at 500 eV (PAW, Γ point, dipole correction) then relaxed it for up to 12 steps, towards 0.12 eV/Å. Atoms tagged 0 stayed where the potentials put them, and those tagged 2 moved as one body. The undoped stacks' and crystalline oxides' values were calculated beforehand in the DFT code, with the same PAW files. A threshold shift is the vacuum step of a blank, which is the same stack with a layer of HfO₂, less this stack's.", "check_against_measurements": "This method missed its check: for six elements, differences between mean shifts were 0.32 V off, where 0.25 was allowed and predicting no change gives 0.44. That supports a large change's direction, and not its size. The other quantities are unchecked. No measured shift was compared for Rb. Measured with Y alone, in other stacks: −0.14 V for 0.1 nm of its oxide, and −0.22 V for 0.7 nm (Zheng et al., IEEE Transactions on Electron Devices, 2022).", "limits": "There is no silicon channel, gate metal or fixed charge, and the layer was put at the interface by hand. The potentials have no explicit long-range electrostatics. PET-MAD's energies favour large dipoles more than r²SCAN's do, so it probably exaggerates differences between layers. The slab's free faces can set its gap. The melt's height is fixed by an assumed volume for each oxide, which the added thickness mostly repeats.", "note": "This is one small glass. Its step scatters from glass to glass by 0.6 to 1.2 V, depending on the layer, so only the mean of many is a prediction. A state's shares are as the DFT code divides it among the atoms, and another division would give other shares.", "zero_of_the_shifts": "The blank only adds HfO₂ to HfO₂, which should shift nothing, yet its vacuum step lies 0.26 ± 0.05 V from that of the stack with no layer, for an unknown cause. So the zero of these shifts is unsure by about that much, and those from the blank were mostly more negative than the measured ones.", "threshold_shift_of_all_cells_V": {"mean": -1.014, "standard_error": 0.09, "cells": 125, "mean_from_the_stack_with_no_layer": -0.749}, "r2SCAN": {"vacuum_step_hafnia_less_silica_eV": 0.28, "slab_gap_eV": 3.79, "highest_filled_state_shares": {"O": 0.95, "Si": 0.0, "Hf": 0.05, "Y": 0.0, "Rb": 0.0}, "lowest_empty_state_shares": {"O": 0.67, "Si": 0.19, "Hf": 0.06, "Y": 0.05, "Rb": 0.02}, "threshold_shift_V": -2.105, "largest_force_left_eV_per_angstrom": 0.067, "dopants": {"Rb": {"effective_coordination_number": 7.68, "oxygen_bond_angstrom": 3.023, "share_of_its_oxygens_on_Si": 0.89, "share_of_its_oxygens_on_Hf": 0.22}, "Y": {"effective_coordination_number": 5.11, "oxygen_bond_angstrom": 2.259, "share_of_its_oxygens_on_Si": 0.29, "share_of_its_oxygens_on_Hf": 0.89}}, "Si_O_Si_bridges": 42, "oxygens_on_one_Si": 12, "O_O_bonds": 0}, "structure_from_the_learned_potentials": {"cell_angstrom": [10.5, 10.5, 29.0], "elements": "O Si O O O O O O Si Si O O O Si O O O Si O O Si O O O Si Si O Si Si Si Si O O O O O O Si Si O Si O Si O O O O O Si Si O O O Si O O O Si O O Si O Si O O Si Si O O O O O Hf O O O Hf O O O O O O O O O Hf O Hf O O O O O O O Hf O O O O O Hf O Hf O O O Hf O Hf Hf Hf O O O Hf O Hf Hf O O O Hf Hf O Hf O Hf O O Hf O O O Hf O Hf Hf Hf O Hf O O O O Y Y O Rb Y Y O Y O O Y O O O Rb O", "tags": "110000110001111101010001101100011000100010010101110001001001010101101000212111222211222212122122111221111212222212121111211221222122111112122111111111111111111111", "positions_angstrom": [[8.514, 4.348, 12.41], [0.813, 1.118, 9.356], [7.84, 9.416, 5.721], [8.157, 5.403, 7.51], [1.144, 0.239, 5.968], [3.814, 4.537, 5.708], [6.903, 8.917, 10.227], [6.564, 0.95, 9.853], [5.002, 1.686, 6.244], [2.759, 5.348, 6.671], [5.724, 2.92, 5.498], [4.158, 2.495, 15.871], [3.11, 9.727, 12.457], [3.691, 0.936, 15.857], [7.538, 6.626, 11.2], [6.032, 8.547, 12.673], [7.448, 3.324, 9.019], [8.775, 5.553, 11.386], [1.737, 1.59, 8.09], [4.407, 9.874, 9.999], [8.158, 5.497, 5.883], [0.932, 2.723, 5.77], [3.029, 6.828, 6.09], [9.221, 5.008, 9.901], [9.936, 8.176, 11.805], [9.995, 9.21, 8.774], [10.046, 8.525, 10.217], [1.123, 2.778, 11.538], [6.322, 9.556, 6.287], [4.019, 7.942, 6.705], [8.679, 4.283, 8.561], [4.964, 5.754, 10.222], [9.975, 6.553, 11.901], [1.177, 5.092, 6.57], [6.14, 9.698, 7.905], [0.122, 8.522, 5.725], [1.29, 1.566, 12.629], [4.744, 5.787, 8.567], [5.435, 4.437, 5.952], [9.903, 0.354, 8.823], [4.846, 5.543, 11.971], [5.652, 0.36, 5.627], [0.051, 3.935, 6.348], [3.915, 6.686, 12.575], [9.838, 3.474, 7.742], [5.072, 3.149, 9.957], [8.956, 8.503, 7.761], [1.9, 0.245, 10.264], [3.336, 0.018, 11.063], [6.178, 2.35, 9.116], [4.578, 7.365, 8.142], [5.369, 8.294, 5.873], [9.338, 4.465, 5.394], [7.147, 8.15, 11.638], [8.583, 6.984, 5.483], [2.973, 9.179, 6.615], [0.112, 2.218, 10.364], [1.333, 9.26, 6.572], [5.412, 1.902, 7.789], [2.416, 3.043, 10.518], [9.041, 8.372, 6.139], [8.651, 4.955, 17.255], [1.845, 1.586, 6.47], [8.517, 8.782, 12.303], [5.596, 4.886, 7.514], [3.928, 2.912, 11.049], [5.951, 9.959, 9.481], [3.397, 1.702, 6.061], [0.548, 8.816, 12.714], [3.217, 5.222, 8.254], [0.969, 8.95, 8.128], [6.674, 5.241, 5.253], [6.451, 7.792, 23.32], [10.185, 0.208, 14.81], [10.407, 6.053, 23.694], [7.892, 10.464, 16.256], [6.14, 9.846, 16.878], [7.513, 2.686, 15.279], [2.349, 9.55, 23.741], [5.154, 9.541, 23.69], [2.667, 4.294, 21.917], [10.448, 4.305, 21.73], [4.085, 4.059, 12.171], [1.706, 1.1, 19.308], [2.349, 6.044, 23.735], [7.923, 0.795, 21.929], [6.449, 0.792, 23.317], [7.595, 9.546, 23.747], [9.238, 1.708, 15.875], [10.454, 0.796, 21.733], [3.145, 0.12, 17.224], [10.399, 2.557, 23.684], [2.673, 0.794, 21.926], [4.856, 10.452, 15.27], [5.204, 7.786, 21.732], [7.926, 7.799, 21.936], [1.931, 8.799, 16.974], [0.592, 4.86, 18.12], [0.574, 7.294, 16.435], [5.197, 4.291, 21.724], [2.343, 2.548, 23.736], [8.342, 7.867, 17.606], [3.641, 0.891, 19.184], [5.804, 8.068, 15.934], [1.427, 10.318, 13.694], [10.456, 7.81, 21.741], [9.055, 9.572, 19.999], [7.92, 4.3, 21.924], [3.787, 6.043, 22.207], [7.59, 2.546, 23.735], [9.038, 6.049, 22.22], [1.2, 4.298, 23.314], [10.341, 5.307, 16.256], [5.202, 0.788, 21.729], [6.161, 8.937, 18.77], [5.152, 6.037, 23.686], [4.637, 7.773, 19.536], [9.274, 2.317, 20.152], [7.99, 7.92, 19.532], [5.32, 4.373, 19.642], [5.148, 2.544, 23.683], [6.234, 6.417, 19.134], [3.841, 5.92, 20.014], [1.205, 7.799, 23.324], [1.2, 0.798, 23.318], [8.585, 6.064, 14.984], [3.789, 9.545, 22.212], [7.595, 6.042, 23.745], [9.033, 2.55, 22.21], [4.132, 2.661, 20.016], [10.405, 9.557, 23.704], [3.784, 2.545, 22.206], [4.461, 4.285, 17.825], [1.93, 4.975, 15.789], [3.798, 9.574, 20.034], [7.5, 4.607, 14.193], [6.069, 4.751, 15.677], [6.445, 4.293, 23.312], [5.876, 3.059, 16.825], [9.042, 9.549, 22.224], [2.674, 7.797, 21.929], [10.263, 0.74, 19.4], [6.814, 3.584, 18.606], [8.854, 6.224, 20.078], [2.362, 1.176, 14.945], [9.673, 1.778, 17.724], [2.62, 5.412, 17.819], [6.906, 6.321, 16.892], [2.348, 8.994, 15.038], [1.878, 6.176, 10.626], [9.453, 8.83, 16.052], [1.886, 3.358, 14.404], [6.126, 5.316, 12.932], [9.253, 4.237, 19.195], [1.011, 4.059, 12.468], [3.253, 7.613, 17.986], [4.406, 8.36, 13.979], [10.303, 3.374, 15.281], [5.434, 1.133, 17.756], [4.075, 1.399, 11.586], [7.775, 1.061, 12.437], [0.303, 9.715, 17.59]]}, "structure_after_r2SCAN": {"cell_angstrom": [10.5, 10.5, 29.0], "elements": "O Si O O O O O O Si Si O O O Si O O O Si O O Si O O O Si Si O Si Si Si Si O O O O O O Si Si O Si O Si O O O O O Si Si O O O Si O O O Si O O Si O Si O O Si Si O O O O O Hf O O O Hf O O O O O O O O O Hf O Hf O O O O O O O Hf O O O O O Hf O Hf O O O Hf O Hf Hf Hf O O O Hf O Hf Hf O O O Hf Hf O Hf O Hf O O Hf O O O Hf O Hf Hf Hf O Hf O O O O Y Y O Rb Y Y O Y O O Y O O O Rb O", "tags": "110000110001111101010001101100011000100010010101110001001001010101101000212111222211222212122122111221111212222212121111211221222122111112122111111111111111111111", "positions_angstrom": [[8.484, 4.405, 12.316], [0.756, 1.169, 9.313], [7.84, 9.416, 5.721], [8.157, 5.403, 7.51], [1.144, 0.239, 5.968], [3.814, 4.537, 5.708], [6.837, 8.945, 10.226], [6.521, 0.964, 9.864], [5.002, 1.686, 6.244], [2.759, 5.348, 6.671], [5.724, 2.92, 5.498], [3.929, 2.718, 15.411], [3.005, 9.772, 12.297], [3.5, 1.142, 15.541], [7.557, 6.677, 11.057], [5.888, 8.482, 12.595], [7.448, 3.324, 9.019], [8.777, 5.603, 11.312], [1.737, 1.59, 8.09], [4.338, 9.911, 9.885], [8.158, 5.497, 5.883], [0.932, 2.723, 5.77], [3.029, 6.828, 6.09], [9.263, 5.046, 9.848], [9.834, 8.213, 11.804], [9.995, 9.21, 8.774], [9.978, 8.565, 10.22], [1.094, 2.986, 11.31], [6.322, 9.556, 6.287], [4.019, 7.942, 6.705], [8.679, 4.283, 8.561], [4.917, 5.78, 10.201], [9.953, 6.602, 11.86], [1.177, 5.092, 6.57], [6.14, 9.698, 7.905], [0.122, 8.522, 5.725], [1.306, 1.807, 12.414], [4.744, 5.787, 8.567], [5.435, 4.437, 5.952], [9.903, 0.354, 8.823], [4.772, 5.547, 11.925], [5.652, 0.36, 5.627], [0.051, 3.935, 6.348], [3.765, 6.636, 12.515], [9.838, 3.474, 7.742], [5.086, 3.208, 9.928], [8.956, 8.503, 7.761], [1.803, 0.269, 10.216], [3.266, 0.069, 10.934], [6.175, 2.364, 9.119], [4.578, 7.365, 8.142], [5.369, 8.294, 5.873], [9.338, 4.465, 5.394], [7.066, 8.131, 11.61], [8.583, 6.984, 5.483], [2.973, 9.179, 6.615], [0.082, 2.36, 10.192], [1.333, 9.26, 6.572], [5.412, 1.902, 7.789], [2.422, 3.157, 10.318], [9.041, 8.372, 6.139], [8.325, 5.015, 16.528], [1.845, 1.586, 6.47], [8.406, 8.779, 12.336], [5.596, 4.886, 7.514], [3.881, 2.971, 10.95], [5.915, 9.986, 9.465], [3.397, 1.702, 6.061], [0.45, 8.86, 12.69], [3.217, 5.222, 8.254], [0.969, 8.95, 8.128], [6.674, 5.241, 5.253], [6.107, 8.04, 22.809], [9.964, 0.386, 14.367], [10.063, 6.302, 23.182], [7.645, 10.627, 15.72], [5.932, 10.079, 16.502], [7.266, 2.837, 14.958], [2.005, 9.798, 23.229], [4.81, 9.789, 23.178], [2.324, 4.543, 21.405], [10.104, 4.554, 21.219], [4.027, 4.049, 12.136], [1.396, 1.34, 18.839], [2.006, 6.292, 23.223], [7.579, 1.044, 21.418], [6.105, 1.041, 22.805], [7.251, 9.794, 23.235], [9.047, 1.903, 15.427], [10.11, 1.045, 21.222], [2.974, 0.319, 16.903], [10.055, 2.805, 23.173], [2.329, 1.043, 21.414], [4.639, 10.669, 14.881], [4.86, 8.035, 21.22], [7.582, 8.048, 21.424], [1.594, 9.078, 16.67], [0.228, 5.133, 17.677], [0.326, 7.553, 16.071], [4.853, 4.54, 21.212], [1.999, 2.797, 23.224], [8.019, 8.112, 17.119], [3.319, 1.137, 18.809], [5.444, 8.263, 15.675], [1.258, 10.533, 13.45], [10.112, 8.059, 21.229], [8.744, 9.824, 19.51], [7.576, 4.549, 21.412], [3.444, 6.292, 21.696], [7.246, 2.794, 23.224], [8.694, 6.298, 21.708], [0.856, 4.546, 22.802], [10.151, 5.57, 15.798], [4.859, 1.036, 21.217], [5.898, 9.2, 18.395], [4.808, 6.285, 23.174], [4.339, 8.031, 19.083], [8.92, 2.549, 19.646], [7.716, 8.164, 19.066], [5.018, 4.643, 19.173], [4.804, 2.793, 23.171], [5.925, 6.664, 18.706], [3.528, 6.158, 19.535], [0.862, 8.048, 22.812], [0.856, 1.047, 22.807], [8.509, 6.524, 14.578], [3.445, 9.793, 21.701], [7.251, 6.291, 23.233], [8.689, 2.798, 21.699], [3.795, 2.955, 19.507], [10.061, 9.806, 23.193], [3.44, 2.794, 21.694], [4.196, 4.586, 17.338], [1.701, 5.214, 15.45], [3.457, 9.793, 19.563], [7.53, 4.797, 14.08], [5.863, 4.987, 15.262], [6.102, 4.542, 22.8], [5.638, 3.307, 16.393], [8.698, 9.798, 21.713], [2.33, 8.046, 21.417], [9.944, 0.972, 18.914], [6.545, 3.88, 18.16], [8.522, 6.427, 19.539], [2.075, 1.362, 14.772], [9.404, 2.089, 17.268], [2.295, 5.666, 17.532], [6.565, 6.543, 16.547], [2.152, 9.224, 14.792], [1.855, 6.487, 10.485], [9.144, 8.902, 15.439], [1.806, 3.568, 14.122], [6.129, 5.371, 12.727], [8.861, 4.411, 18.619], [0.977, 4.303, 12.172], [2.913, 7.839, 17.597], [4.131, 8.392, 13.81], [10.055, 3.606, 14.82], [5.231, 1.378, 17.272], [4.007, 1.442, 11.452], [6.642, 0.891, 12.833], [-0.059, 10.005, 17.154]]}, "run_times": ["melt and quench of 2 cells with the learned potential PET-MAD, 64 runs (162 atoms): 2,376 to 4,956 s each on 4 vCPUs (AMD EPYC, Intel Xeon).", "r²SCAN relaxation, 126 runs (162 atoms): 130 to 880 s each on 16 vCPUs (AMD EPYC, Intel Xeon).", "HSE06 single point, 4 runs (162 atoms): 788 to 1,684 s each on 16 vCPUs (Intel Xeon)."]}